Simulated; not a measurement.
{"formula": "Sr3Ni4Ge4", "space_group": "Immm", "property": "surface energy and work function", "of": {"face": "(0 1 7)", "termination": "Ni, with Ni at 0.14 Å and Ge at 0.36 Å beneath it as cut"}, "method": {"name": "r²SCAN on a slab", "program": "dft", "known_error": "In our r²SCAN tests, work functions were 0.2 eV too low on average and up to 0.7 (37 faces of 16 crystals), and five elements' mean surface energies within 21% of measurement; compounds' are untested."}, "notes": ["The slab has no spin, so any moment that Ni would take up at the face is left out.", "The surface stress is rough: in our test on one face of a metal, it went from 0.8 to 1.9 N/m with the mesh and the thickness.", "The cut breaks 14.8 Sr–Ni (3.15 to 3.29 Å), 12.4 Sr–Ge (3.17 to 3.29 Å), 4.9 Ni–Ge (2.42 to 2.44 Å) and 1.2 Ge–Ge (2.52 Å) bonds per nm², for the two new faces together.", "The slab is bare and stoichiometric. A learned potential (PET-OMat) chose its cut and starting positions, from which r²SCAN relaxed it. A reconstruction may have been missed, and no other thickness was tried."], "structure": {"cell": {"a": 4.161, "b": 4.38, "c": 23.873}, "sites": [["Sr", "2a", 0, 0, 0], ["Sr", "4j", 0.5, 0, 0.149], ["Ni", "4i", 0, 0, 0.2481], ["Ni", "4j", 0.5, 0, 0.3981], ["Ge", "4i", 0, 0, 0.4473], ["Ge", "4j", 0.5, 0, 0.2968]], "relaxed_in": "r²SCAN", "starting_structure": "a calculated one from the Open Quantum Materials Database", "slab": {"atoms": 44, "thickness_A": 10.8, "surface_cell": {"a": 4.16, "b": 19.54, "gamma": 83.9}}}, "values": {"surface_energy_J_per_m2": 0.85, "work_function_eV": 3.4, "tensile_surface_stress_averaged_over_directions_N_per_m": 0.2, "outer_atoms_move_out_from_slab_middle_A": {"Ni": -0.66}}, "ground_state": {"method": "r²SCAN", "program": "dft", "energy_above_hull_meV_per_atom": 58, "magnetic_order": "none"}, "run_times": {"this_property": ["The learned potential PET-OMat, first guess at the structure, which DFT may not use (11 atoms): 9 s on 4 vCPUs (AMD EPYC).", "The learned potential PET-OMat, screening and relaxations of candidate slabs, 3 runs (at most 112 atoms): from 48 s (1 face) to 5.1 min (15 faces) on 16 vCPUs, summing to 6.7 min.", "r²SCAN relaxation in a fixed cell, 3 runs (18 k-points, cell with vacuum): from 46 s (55 atoms, 5 steps) to 1.7 min (44 atoms, 6 steps) on 16 vCPUs, summing to 3.7 min.", "r²SCAN single point, 6 runs: from 44 s (11 atoms, 1,170 k-points) to 2.7 min (44 atoms, 39 k-points, cell with vacuum) on 16 vCPUs, summing to 11 min.", "Together these used 5.6 vCPU-hours.", "These runs were for 3 cuts of its faces together."]}}